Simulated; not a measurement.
{"formula": "Ir3Zn", "space_group": "Imm2", "property": "orbital make-up of the electronic states", "method": {"name": "r²SCAN, with Löwdin's projections of the states", "program": "our DFT code", "known_error": "In our tests on 61 crystals, our DFT code and VASP agreed within 0.05 eV on a centre and 1 point on a share nine times in ten, but another choice of orbitals often changes a share by 10 to 60% of itself, and typically moves a centre by 0.1 eV, or by 0.3 for an early metal's d and 0.7 for a metal's p."}, "notes": ["Our DFT code projects the states on free atoms' orbitals, made orthogonal by Löwdin's method, and our own script averages over energy, so counts and shares are approximate.", "A shell's centre is the mean energy of the middle 80% of its filled states, over all its element's atoms, and its marks are the means around their 10% and 90% points. Its count includes its share of the bonds, so a formally empty shell has one too.", "In our tests against measurement (in arXiv:1505.05245 and arXiv:2007.11150), r²SCAN put the d states of Zn and Cd 1.6 to 3.2 eV too high.", "Energies are from the Fermi level, and states are counted down to −12 eV, or −17 for Zn 3d. A shell may have gaps between its marks, so its centre is a mean and needn't be a level. Weight in a distant band can pull a mark far out, and the centre too.", "Densities of states are of both spins, and are converged to about 5%, except beside narrow peaks and in dips. Those at the Fermi level are averaged over about 0.1 eV, so beside a steep edge they take in its tail.", "The rest of the states lies in shells that aren't named, such as most elements' outer s, or in no orbital, as between the atoms. Most metals' empty p shells aren't projected on, so their neighbours' counts and shares take in part of that weight.", "These states are calculated without spin–orbit coupling, which would split Ir 5d."], "caution": "The crystal's structure or ground state is in some doubt; see the notes after the results.", "structure": {"cell": {"a": 2.731, "b": 8.726, "c": 4.711}, "sites": [["Ir", "2a", 0, 0, 0], ["Ir", "4d", 0, 0.255, 0.3112], ["Zn", "2b", 0, 0.5, 0.9861]], "relaxed_in": "r²SCAN", "starting_structure": "a calculated one, made by putting other elements into a structure from the Materials Project or the Crystallography Open Database and relaxing it with the learned potential PET-OMat"}, "values": {"filled_shells": {"Ir 5d": {"electrons_per_atom": 8.0, "centre_eV": -3.55, "lower_mark_eV": -6.6, "upper_mark_eV": -0.9}, "Zn 3d": {"electrons_per_atom": 10.0, "centre_eV": -7.47, "lower_mark_eV": -8.0, "upper_mark_eV": -6.2}}, "states_at_the_fermi_level_per_eV_per_atom": 0.44, "mean_states_per_eV_per_atom_in_ranges_from_the_fermi_level": {"−1.5 to 0 eV": 0.86, "−0.3 to 0 eV": 0.52, "0 to 0.3 eV": 0.43, "0 to 1.5 eV": 0.72}, "shares_at_the_fermi_level_percent": {"Ir 5d": 87, "Zn 3d": 1, "the rest": 13}, "states_at_the_fermi_level_per_eV_per_atom_of_its_element": {"Ir 5d": 0.51, "Zn 3d": 0.009}}, "ground_state": {"method": "r²SCAN", "program": "our DFT code", "energy_above_hull_meV_per_atom": 0, "magnetic_order": "none"}, "notes_on_the_results": {"notes": ["Within 1.5 eV of the Fermi level the density of states, per eV and atom and averaged over about 0.1 eV, is highest (1.06) at −1.25 eV. Within 1.5 eV of the Fermi level it is lowest (0.42) at +0.15 eV.", "The remaining notes are on the crystal's structure and ground state.", "Learned potentials relaxed some other structures of this formula and put them higher, and DFT didn't calculate them, so one may still be lower."]}, "run_times": {"this_property": ["Our DFT code, r²SCAN single point with density of states (4 atoms, 14×14×14 k-mesh, 25×25×25 k-mesh for the density of states): 43 s on 16 vCPUs (AMD EPYC)."]}}